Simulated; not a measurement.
{"material": "amorphous Sc₀.₉Sn₀.₁O₁.₅₅ on monolayer WS₂", "family": "amorphous insulators on monolayer channels", "design": {"channel": "WS2", "host": "Sc", "guest": "Sn", "share": 0.1, "nitrogen": 0}, "what": "one periodic stack of amorphous Sc₀.₉Sn₀.₁O₁.₅₅ and monolayer WS₂, with two interfaces", "formula": "Sc42Sn5W12H8O77S24", "method": "A stack is periodic, with one perfect trigonal prismatic sheet of 12 formula units between the two faces of a film of the insulator. The film was melted and quenched alone by the learned potential PET-MAD, with every mass set to 25 u, and four hydrogens on each face, which extra anions balance (two H₂O in an oxide). Restraints kept it within 21 Å, the anions apart, and each hydrogen on an anion near its face. That potential, with D3's dispersion, laid the sheet on the film and set the stack's height. Then r²SCAN+rVV10 relaxed its atoms for up to about eight steps at Γ, and r²SCAN at one other k-point lined up the sheet and the film's middle by the potentials at their atoms. The insulator's edges are medians over 6 cells of the glass alone, which PET-MAD quenched and r²SCAN relaxed. They are from PBE0 with 1/ε∞ of exact exchange, in one snapshot of PET-MAD's zero-point and 300 K vibrations. The sheet is cut from the 2H crystal, as r²SCAN+rVV10 relaxes that. Its edges are the free sheet's in HSE06, each moved as spin–orbit coupling moves r²SCAN's. The code is our DFT code, but for the crystal, the spin–orbit shifts and the glass's ε∞, which are VASP's.", "check_against_measurements": {"summary": "This method failed its check, against 20 barriers for holes by photoemission on MoS₂ and WS₂ of one or more layers. A change of insulator was 1.31 eV off (root mean square), where 0.5 was allowed and predicting no change gives 1.28. The values were 1.0 eV off, and the worst, one each of TiO₂ and ZnO, 2.5 eV. Three changes of channel on silica were 0.95 eV off, against 0.57. Six conduction edges by internal photoemission were from 0.4 eV too low to 1.4 eV too high. These figures are from before hydrogen was tethered to the anions in the melt. The channel's gap, which the barrier for electrons subtracts, is unchecked, as are the density, the permittivity and the bonds.", "properties": {}}, "caveats": ["The barriers rest on the dipoles of the film's faces, which the potential and the assumed amount of hydrogen set, and the standard errors leave that out. The potential feels no long-range field, and nothing keeps a film unpolarised. So a stack's barriers are for the film's middle, between faces whose own can differ by 2 eV. An insulator that is grown on a sheet may meet it quite differently, and its screening of the sheet's gap isn't included.", "A stack has a gap if r²SCAN gives it over 0.3 eV at its one k-point. The others are averaged in, and the mean is unsound if they are the majority.", "By our own rule, a cell is partly crystallised if its cations' strongest Bragg peak is over half a perfect crystal's. Glassy ones have 0.15 to 0.4 of it, and some lie between.", "The hybrid's gaps of these glasses can miss those of real films by about 2 eV either way. Silica's is 9.9 eV against a measured 8.9 (Afanas'ev and Stesmans, 2000).", "The quick quench leaves defects in some films, such as molecules of water, or silicon with under four anions."], "this_stack": {"electron_barrier_ev": 1.613, "hole_barrier_ev": 1.713, "r2scan_gap_at_one_k_point_ev": 2.101}, "mean_of_all_stacks": {"electron_barrier_ev": 2.176, "hole_barrier_ev": 1.15, "percent_with_a_gap": 75.0}, "partly_crystallised": false, "strongest_bragg_peak_of_the_cations": 0.243, "closest_pair_across_without_hydrogen": {"atoms": "S–O", "angstrom": 2.98}, "hydrogens_on_no_anion": 0, "oxygens_with_two_or_more_hydrogens": 1, "quench_ps": 13.8, "structure_from_learned_potential": {"lattice_angstrom": [[10.97, 0.0, 0.0], [-5.485, 9.5, 0.0], [0.0, 0.0, 24.687]], "sites_fractional": [["W", 0.1762, 0.69, 0.0685], ["S", 0.843, 0.3572, 0.005], ["S", 0.8442, 0.3579, 0.1316], ["W", 0.3433, 0.0236, 0.0691], ["S", 0.0101, 0.6907, 0.0054], ["S", 0.01, 0.69, 0.1321], ["W", 0.1771, 0.1903, 0.0687], ["S", 0.8433, 0.857, 0.006], ["S", 0.8439, 0.8578, 0.1327], ["W", 0.3431, 0.524, 0.0687], ["S", 0.0103, 0.1899, 0.0053], ["S", 0.0112, 0.1925, 0.1317], ["W", 0.5105, 0.8579, 0.0698], ["S", 0.1777, 0.5243, 0.0047], ["S", 0.1749, 0.5232, 0.1308], ["W", 0.5099, 0.357, 0.0685], ["S", 0.1769, 0.0231, 0.0056], ["S", 0.1769, 0.0242, 0.1323], ["W", 0.6771, 0.6909, 0.0696], ["S", 0.3433, 0.3577, 0.0052], ["S", 0.3434, 0.3578, 0.1317], ["W", 0.8438, 0.0239, 0.0691], ["S", 0.5113, 0.6927, 0.007], ["S", 0.5091, 0.6901, 0.1326], ["W", 0.6765, 0.1906, 0.0687], ["S", 0.3444, 0.8571, 0.006], ["S", 0.3421, 0.856, 0.1325], ["W", 0.8427, 0.5239, 0.0685], ["S", 0.5095, 0.1895, 0.0055], ["S", 0.5101, 0.1909, 0.1322], ["W", 0.01, 0.857, 0.0691], ["S", 0.6761, 0.5249, 0.0056], ["S", 0.6762, 0.5233, 0.1322], ["W", 0.01, 0.3573, 0.0678], ["S", 0.6767, 0.0233, 0.006], ["S", 0.6774, 0.025, 0.1324], ["Sc", 0.1918, 0.1629, 0.4767], ["O", 0.7911, 0.3765, 0.8123], ["Sn", 0.6174, 0.073, 0.4644], ["Sc", 0.4114, 0.146, 0.5613], ["O", 0.5751, 0.9252, 0.5244], ["Sc", 0.1772, 0.4069, 0.7073], ["O", 0.9496, 0.499, 0.4603], ["O", 0.6553, 0.9276, 0.6388], ["O", 0.203, 0.2043, 0.7101], ["O", 0.4637, 0.524, 0.5481], ["Sc", 0.0942, 0.637, 0.6761], ["O", 0.7057, 0.1097, 0.3233], ["O", 0.5242, 0.3116, 0.6131], ["Sc", 0.8867, 0.1126, 0.3675], ["Sc", 0.4475, 0.6576, 0.2834], ["Sc", 0.7557, 0.3677, 0.4978], ["O", 0.4127, 0.7122, 0.5918], ["O", 0.1891, 0.2848, 0.6026], ["O", 0.0979, 0.4339, 0.5369], ["O", 0.9233, 0.3203, 0.3764], ["O", 0.4018, 0.8184, 0.2731], ["O", 0.991, 0.7821, 0.4031], ["O", 0.1317, 0.0453, 0.8016], ["O", 0.2943, 0.7579, 0.6983], ["O", 0.9184, 0.8459, 0.6128], ["O", 0.1549, 0.7514, 0.5983], ["O", 0.2588, 0.8657, 0.8089], ["O", 0.0652, 0.863, 0.2845], ["Sc", 0.2432, 0.3509, 0.372], ["Sn", 0.849, 0.7759, 0.6863], ["O", 0.4796, 0.3469, 0.7204], ["O", 0.356, 0.0063, 0.3249], ["Sc", 0.0226, 0.1154, 0.7572], ["Sn", 0.0792, 0.8511, 0.7839], ["Sc", 0.2887, 0.9387, 0.6659], ["O", 0.2089, 0.0451, 0.4146], ["Sc", 0.2697, 0.4349, 0.8379], ["O", 0.2438, 0.362, 0.4584], ["Sc", 0.7174, 0.3914, 0.6373], ["O", 0.6378, 0.6952, 0.6924], ["O", 0.0675, 0.5067, 0.7437], ["Sc", 0.9577, 0.3516, 0.8016], ["O", 0.7657, 0.8138, 0.488], ["O", 0.8397, 0.9078, 0.3554], ["O", 0.989, 0.2353, 0.6777], ["O", 0.0822, 0.8233, 0.7014], ["O", 0.4421, 0.9725, 0.4194], ["O", 0.4289, 0.5793, 0.8957], ["Sc", 0.962, 0.3196, 0.6051], ["Sc", 0.656, 0.0674, 0.5905], ["O", 0.8767, 0.1126, 0.5808], ["Sc", 0.4602, 0.9799, 0.7865], ["O", 0.0015, 0.1486, 0.4428], ["O", 0.1278, 0.4925, 0.8536], ["O", 0.2401, 0.7134, 0.4882], ["Sc", 0.5762, 0.4788, 0.3407], ["O", 0.6329, 0.5103, 0.805], ["O", 0.7486, 0.2273, 0.6488], ["O", 0.598, 0.1782, 0.5312], ["O", 0.7239, 0.9981, 0.425], ["Sc", 0.3515, 0.8361, 0.5534], ["O", 0.2988, 0.546, 0.2288], ["Sc", 0.52, 0.5344, 0.7416], ["O", 0.0847, 0.5927, 0.2895], ["O", 0.5583, 0.2862, 0.3227], ["Sc", 0.6616, 0.7916, 0.4068], ["Sc", 0.765, 0.0711, 0.703], ["Sn", 0.7361, 0.2972, 0.3489], ["O", 0.4437, 0.994, 0.6091], ["O", 0.4864, 0.6722, 0.4619], ["O", 0.1782, 0.4984, 0.395], ["Sn", 0.6155, 0.3461, 0.8599], ["Sc", 0.8694, 0.0347, 0.502], ["O", 0.6388, 0.6594, 0.285], ["Sc", 0.2225, 0.8097, 0.2973], ["Sc", 0.1768, 0.8516, 0.4457], ["O", 0.1205, 0.3087, 0.7869], ["O", 0.8681, 0.7689, 0.7682], ["O", 0.8221, 0.5032, 0.3474], ["O", 0.8642, 0.4448, 0.5759], ["O", 0.8311, 0.5645, 0.6885], ["O", 0.4947, 0.7677, 0.3615], ["O", 0.8533, 0.1464, 0.7767], ["Sc", 0.2865, 0.4919, 0.5856], ["O", 0.0063, 0.7464, 0.5067], ["O", 0.424, 0.7813, 0.8354], ["O", 0.1262, 0.4948, 0.6395], ["O", 0.9009, 0.9819, 0.6973], ["O", 0.3448, 0.2964, 0.8468], ["Sc", 0.8215, 0.5536, 0.7757], ["Sc", 0.4767, 0.4504, 0.4729], ["O", 0.6597, 0.6082, 0.4037], ["Sc", 0.039, 0.3549, 0.4589], ["Sc", 0.4182, 0.1524, 0.3847], ["O", 0.4195, 0.3371, 0.3963], ["O", 0.6373, 0.2472, 0.4235], ["O", 0.5733, 0.9321, 0.7358], ["Sc", 0.3489, 0.1896, 0.7699], ["O", 0.4946, 0.1645, 0.818], ["O", 0.368, 0.4918, 0.6672], ["O", 0.274, 0.9639, 0.5185], ["Sc", 0.0192, 0.5514, 0.3717], ["Sc", 0.3525, 0.2964, 0.652], ["O", 0.0488, 0.0413, 0.5329], ["O", 0.3909, 0.4783, 0.3214], ["O", 0.3559, 0.5493, 0.7725], ["Sc", 0.0296, 0.0917, 0.6261], ["Sc", 0.0403, 0.9541, 0.3549], ["O", 0.3895, 0.253, 0.5025], ["Sc", 0.5064, 0.9509, 0.3348], ["Sc", 0.0507, 0.5941, 0.533], ["Sc", 0.5727, 0.7285, 0.5353], ["O", 0.2051, 0.7484, 0.378], ["Sc", 0.8315, 0.6759, 0.4573], ["Sc", 0.2055, 0.6593, 0.8033], ["O", 0.377, 0.0526, 0.7275], ["O", 0.685, 0.4983, 0.4949], ["O", 0.01, 0.6585, 0.8139], ["Sc", 0.4934, 0.7735, 0.6754], ["Sc", 0.3326, 0.6846, 0.4202], ["O", 0.0867, 0.1643, 0.341], ["O", 0.8285, 0.214, 0.4923], ["O", 0.2321, 0.0626, 0.6186], ["Sc", 0.0848, 0.8898, 0.5655], ["H", 0.978, 0.7831, 0.2729], ["H", 0.2779, 0.4502, 0.2253], ["H", 0.7249, 0.7444, 0.2948], ["H", 0.1227, 0.5448, 0.2682], ["H", 0.5178, 0.5826, 0.898], ["H", 0.2891, 0.2107, 0.8671], ["H", 0.4807, 0.7566, 0.8132], ["H", 0.4436, 0.6722, 0.8823]]}, "structure_after_r2scan": {"lattice_angstrom": [[10.97, 0.0, 0.0], [-5.485, 9.5, 0.0], [0.0, 0.0, 24.687]], "sites_fractional": [["W", 0.1829, 0.7384, 0.0539], ["S", 0.8503, 0.4054, 0.9901], ["S", 0.8501, 0.4056, 0.1174], ["W", 0.3498, 0.0719, 0.0537], ["S", 0.0164, 0.7385, 0.9902], ["S", 0.016, 0.7381, 0.1174], ["W", 0.1828, 0.2381, 0.0543], ["S", 0.8489, 0.9048, 0.9906], ["S", 0.8501, 0.9054, 0.1179], ["W", 0.3493, 0.5724, 0.0548], ["S", 0.0165, 0.2385, 0.9904], ["S", 0.0165, 0.2392, 0.1177], ["W", 0.5164, 0.9059, 0.055], ["S", 0.1842, 0.5725, 0.9904], ["S", 0.1825, 0.5724, 0.1179], ["W", 0.5162, 0.4051, 0.0539], ["S", 0.183, 0.072, 0.9902], ["S", 0.1831, 0.0713, 0.1175], ["W", 0.6828, 0.7387, 0.0546], ["S", 0.3483, 0.4053, 0.991], ["S", 0.3498, 0.4049, 0.1178], ["W", 0.8496, 0.0719, 0.0542], ["S", 0.5164, 0.7404, 0.992], ["S", 0.516, 0.7384, 0.1187], ["W", 0.6835, 0.2388, 0.0538], ["S", 0.3505, 0.905, 0.9905], ["S", 0.3486, 0.9054, 0.1179], ["W", 0.8496, 0.5718, 0.0537], ["S", 0.5171, 0.2393, 0.9898], ["S", 0.5165, 0.2385, 0.1172], ["W", 0.0162, 0.905, 0.0539], ["S", 0.6827, 0.5725, 0.9904], ["S", 0.6829, 0.5711, 0.1176], ["W", 0.0171, 0.4061, 0.0539], ["S", 0.6826, 0.0711, 0.9907], ["S", 0.6838, 0.0732, 0.118], ["Sc", 0.1902, 0.1477, 0.4805], ["O", 0.7714, 0.3675, 0.8153], ["Sn", 0.6153, 0.0587, 0.4681], ["Sc", 0.4109, 0.1341, 0.5663], ["O", 0.5697, 0.9106, 0.5288], ["Sc", 0.1636, 0.3759, 0.7091], ["O", 0.9549, 0.485, 0.4643], ["O", 0.6662, 0.9217, 0.6415], ["O", 0.1879, 0.1876, 0.7243], ["O", 0.4652, 0.5109, 0.5517], ["Sc", 0.09, 0.6161, 0.6797], ["O", 0.7057, 0.0963, 0.3273], ["O", 0.5146, 0.2909, 0.6254], ["Sc", 0.8845, 0.0978, 0.3711], ["Sc", 0.4407, 0.6412, 0.2857], ["Sc", 0.7588, 0.3541, 0.499], ["O", 0.4116, 0.6952, 0.5983], ["O", 0.1897, 0.2661, 0.6135], ["O", 0.1027, 0.4184, 0.5415], ["O", 0.9235, 0.3047, 0.3811], ["O", 0.4014, 0.8064, 0.2761], ["O", 0.9914, 0.7767, 0.4101], ["O", 0.1118, 0.0136, 0.8137], ["O", 0.2839, 0.736, 0.7108], ["O", 0.9151, 0.8388, 0.6189], ["O", 0.1576, 0.7394, 0.6061], ["O", 0.2542, 0.8399, 0.8186], ["O", 0.0588, 0.8416, 0.2904], ["Sc", 0.2436, 0.3363, 0.375], ["Sn", 0.8426, 0.7693, 0.692], ["O", 0.4757, 0.327, 0.7467], ["O", 0.3546, 0.9918, 0.3287], ["Sc", 0.9971, 0.0865, 0.7718], ["Sn", 0.0855, 0.8337, 0.7858], ["Sc", 0.2826, 0.9197, 0.6705], ["O", 0.2121, 0.033, 0.4188], ["Sc", 0.2601, 0.4206, 0.8486], ["O", 0.2442, 0.3473, 0.4628], ["Sc", 0.7169, 0.3829, 0.6372], ["O", 0.6307, 0.6939, 0.7033], ["O", 0.0598, 0.4706, 0.7455], ["Sc", 0.9569, 0.346, 0.809], ["O", 0.7625, 0.7987, 0.4923], ["O", 0.8387, 0.8947, 0.3588], ["O", 0.9792, 0.2188, 0.6786], ["O", 0.0735, 0.8035, 0.7043], ["O", 0.4402, 0.9575, 0.4235], ["O", 0.4527, 0.5947, 0.8854], ["Sc", 0.961, 0.3097, 0.6058], ["Sc", 0.657, 0.0574, 0.5926], ["O", 0.8758, 0.1023, 0.5828], ["Sc", 0.4511, 0.9651, 0.7903], ["O", 0.0009, 0.1325, 0.4468], ["O", 0.135, 0.4963, 0.8557], ["O", 0.2429, 0.7026, 0.4928], ["Sc", 0.5733, 0.4648, 0.3429], ["O", 0.6392, 0.53, 0.8181], ["O", 0.7472, 0.2201, 0.6504], ["O", 0.5964, 0.1667, 0.5361], ["O", 0.7213, 0.9823, 0.4295], ["Sc", 0.3513, 0.8219, 0.5586], ["O", 0.2888, 0.5327, 0.2304], ["Sc", 0.4952, 0.5195, 0.7426], ["O", 0.0981, 0.5772, 0.2928], ["O", 0.5599, 0.2738, 0.3264], ["Sc", 0.6605, 0.7767, 0.4085], ["Sc", 0.7664, 0.0747, 0.7047], ["Sn", 0.7373, 0.2846, 0.3523], ["O", 0.4443, 0.9748, 0.6173], ["O", 0.4854, 0.6564, 0.4643], ["O", 0.181, 0.4839, 0.399], ["Sn", 0.5781, 0.333, 0.8318], ["Sc", 0.8674, 0.0193, 0.5049], ["O", 0.6331, 0.645, 0.2871], ["Sc", 0.2213, 0.7965, 0.3008], ["Sc", 0.1771, 0.8394, 0.4499], ["O", 0.1025, 0.2726, 0.8083], ["O", 0.8727, 0.7653, 0.7741], ["O", 0.8293, 0.4904, 0.3502], ["O", 0.8686, 0.4346, 0.5786], ["O", 0.8144, 0.5495, 0.6929], ["O", 0.4923, 0.7525, 0.3641], ["O", 0.8437, 0.1428, 0.7806], ["Sc", 0.2895, 0.4722, 0.5904], ["O", 0.0052, 0.7308, 0.5126], ["O", 0.4495, 0.7854, 0.8252], ["O", 0.1314, 0.4801, 0.6436], ["O", 0.8955, 0.9731, 0.7049], ["O", 0.3697, 0.297, 0.8587], ["Sc", 0.8216, 0.5563, 0.7774], ["Sc", 0.4774, 0.4362, 0.4757], ["O", 0.6594, 0.5931, 0.4069], ["Sc", 0.0427, 0.3402, 0.4623], ["Sc", 0.4188, 0.139, 0.3882], ["O", 0.4202, 0.3247, 0.3995], ["O", 0.6375, 0.2329, 0.427], ["O", 0.5653, 0.9436, 0.7329], ["Sc", 0.3042, 0.1561, 0.7811], ["O", 0.4729, 0.1321, 0.8346], ["O", 0.3694, 0.4605, 0.6762], ["O", 0.2729, 0.9502, 0.5257], ["Sc", 0.0255, 0.5328, 0.3723], ["Sc", 0.3372, 0.2578, 0.6622], ["O", 0.0483, 0.0275, 0.5386], ["O", 0.387, 0.4608, 0.3225], ["O", 0.33, 0.5193, 0.778], ["Sc", 0.0139, 0.0721, 0.629], ["Sc", 0.04, 0.9416, 0.3594], ["O", 0.3879, 0.2388, 0.5079], ["Sc", 0.5059, 0.9372, 0.3375], ["Sc", 0.0537, 0.5807, 0.5351], ["Sc", 0.5702, 0.7146, 0.5372], ["O", 0.2025, 0.7341, 0.3823], ["Sc", 0.8306, 0.6641, 0.462], ["Sc", 0.2217, 0.6451, 0.7962], ["O", 0.3407, 0.0273, 0.7385], ["O", 0.6853, 0.4825, 0.4986], ["O", 0.0124, 0.6311, 0.8038], ["Sc", 0.4987, 0.7794, 0.6761], ["Sc", 0.3333, 0.6731, 0.4238], ["O", 0.0857, 0.1507, 0.3453], ["O", 0.8258, 0.1985, 0.4965], ["O", 0.2314, 0.047, 0.6268], ["Sc", 0.0822, 0.875, 0.5706], ["H", 0.9701, 0.7609, 0.2803], ["H", 0.2606, 0.4344, 0.2312], ["H", 0.7202, 0.7311, 0.2946], ["H", 0.1439, 0.5427, 0.2679], ["H", 0.5424, 0.6, 0.8797], ["H", 0.3374, 0.2247, 0.8864], ["H", 0.5217, 0.7861, 0.8028], ["H", 0.459, 0.6814, 0.8681]]}, "definitions": "The barrier for holes is the channel's valence edge less the insulator's, and that for electrons is the insulator's conduction edge less the channel's. By our own rule, the glass's valence edge passes over one filled level for every 20 anions, which in oxides usually puts it 0.2 to 0.7 eV under the highest, and with nitrogen can put it further. Its conduction edge passes over up to as many empty levels that are spread over fewer than ten atoms.", "run_times": ["r²SCAN and HSE06 on the channel in our DFT code, 2 runs (3 to 12 atoms): 22 to 28 s each on 16 vCPUs (AMD EPYC, Intel Xeon).", "melt, quench and vibrations of the glass with PET-MAD, 6 runs (107 atoms): 2,195 to 3,935 s each on 4 vCPUs (AMD EPYC).", "r²SCAN relaxation of the glass in our DFT code, 6 runs (107 atoms): 68 to 383 s each on 16 vCPUs (AMD EPYC).", "levels of the glass in our DFT code, once with HSE06 and twice with dielectric-dependent PBE0, 6 runs (107 atoms): 268 to 546 s each on 16 vCPUs (AMD EPYC, Intel Xeon).", "melt and quench of the film with PET-MAD, 16 runs (132 atoms): 838 to 2,862 s each on 4 vCPUs (AMD EPYC, Intel Xeon).", "relaxation of the sheet on the film with PET-MAD and D3, 16 runs (168 atoms): 431 to 943 s each on 4 vCPUs (AMD EPYC).", "r²SCAN+rVV10 relaxation of the stack in our DFT code, 16 runs (168 atoms): 78 to 245 s each on 16 vCPUs (AMD EPYC, Intel Xeon)."]}